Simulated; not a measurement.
{"formula": "HfCuGa2", "space_group": "P4/mmm", "property": "Bader charges", "method": {"name": "r²SCAN, with Bader's analysis of the density", "program": "our DFT code", "known_error": "In our tests on over 100 crystals, our DFT code's and VASP's mean charges of an element differed by 0.01 e in the median, and by about 0.3 e at most, in perchlorates, where our DFT code's match a calculation with all the electrons."}, "notes": ["A Bader charge is not an oxidation state: in a salt it's usually smaller, and in an alloy it also counts how the atoms share the space.", "Our own script averages the atoms' charges, and gives any maximum of the density on a bond between two like atoms of a non-metal or metalloid to those atoms.", "Electrons between the atoms, as in an electride, count as an atom's unless the density has a maximum there.", "The values leave out spin–orbit coupling."], "values": {"mean_charges_e": {"Hf": 1.39, "Cu": -0.48, "Ga": -0.46}, "mean_basin_volumes_Å3": {"Hf": 14.1, "Cu": 14.9, "Ga": 16.8}}, "structure": {"cell": {"a": 3.99, "c": 3.924}, "sites": [["Hf", "1a", 0, 0, 0], ["Cu", "1c", 0.5, 0.5, 0], ["Ga", "2e", 0, 0.5, 0.5]], "relaxed_in": "r²SCAN", "starting_structure": "a calculated one from the Open Quantum Materials Database"}, "ground_state": {"method": "r²SCAN", "program": "our DFT code", "energy_above_hull_meV_per_atom": 7, "magnetic_order": "none"}, "run_times": {"this_property": ["Our DFT code, r²SCAN single point with Bader charges (4 atoms, 3,380 k-points): 26 s on 4 vCPUs (AMD EPYC)."]}}